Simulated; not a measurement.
{"material": "amorphous SiO₂/largely crystalline HfO₂ with an oxide layer of 75% W and 25% Y", "family": "dipole layers between amorphous silica and largely crystalline hafnia", "design": {"dopant": "Y", "codopant": "W", "share": 75}, "added_cations_1e14_per_cm2": {"W": 5.44, "Y": 1.81}, "method": "Learned potentials made this structure. NEP89 quenched the two films, and PET-MAD relaxed them, and then, with every mass set to 25 u, melted the middle of the stack at 5000 K, held it at 3200 K for 4.5 ps, cooled it to 1400 K in 9 ps and then to 100 K, and relaxed it. r²SCAN at 500 eV (PAW, Γ point, dipole correction) then relaxed it for up to 12 steps, towards 0.12 eV/Å. Atoms tagged 0 stayed where the potentials put them, and those tagged 2 moved as one body. The undoped stacks' and crystalline oxides' values were calculated beforehand in the DFT code, with the same PAW files. A threshold shift is the vacuum step of a blank, which is the same stack with a layer of HfO₂, less this stack's.", "check_against_measurements": "This method missed its check: for six elements, differences between mean shifts were 0.32 V off, where 0.25 was allowed and predicting no change gives 0.44. That supports a large change's direction, and not its size. The other quantities are unchecked. No measured shift was compared for W. Measured with Y alone, in other stacks: −0.14 V for 0.1 nm of its oxide, and −0.22 V for 0.7 nm (Zheng et al., IEEE Transactions on Electron Devices, 2022).", "limits": "There is no silicon channel, gate metal or fixed charge, and the layer was put at the interface by hand. The potentials have no explicit long-range electrostatics. PET-MAD's energies favour large dipoles more than r²SCAN's do, so it probably exaggerates differences between layers. The slab's free faces can set its gap. The melt's height is fixed by an assumed volume for each oxide, which the added thickness mostly repeats.", "note": "This is one small glass. Its step scatters from glass to glass by 0.6 to 1.2 V, depending on the layer, so only the mean of many is a prediction. A state's shares are as the DFT code divides it among the atoms, and another division would give other shares.", "zero_of_the_shifts": "The blank only adds HfO₂ to HfO₂, which should shift nothing, yet its vacuum step lies 0.26 ± 0.05 V from that of the stack with no layer, for an unknown cause. So the zero of these shifts is unsure by about that much, and those from the blank were mostly more negative than the measured ones. This layer's mean shift is negative from the blank and positive from the stack with no layer, so the calculation doesn't show which way it moves a threshold.", "threshold_shift_of_all_cells_V": {"mean": -0.235, "standard_error": 0.076, "cells": 127, "mean_from_the_stack_with_no_layer": 0.027}, "r2SCAN": {"vacuum_step_hafnia_less_silica_eV": 0.557, "slab_gap_eV": 2.576, "highest_filled_state_shares": {"O": 0.94, "Si": 0.0, "Hf": 0.05, "W": 0.0, "Y": 0.0}, "lowest_empty_state_shares": {"O": 0.4, "Si": 0.01, "Hf": 0.02, "W": 0.56, "Y": 0.01}, "threshold_shift_V": -1.104, "largest_force_left_eV_per_angstrom": 0.117, "dopants": {"W": {"effective_coordination_number": 4.19, "oxygen_bond_angstrom": 1.807, "share_of_its_oxygens_on_Si": 0.17, "share_of_its_oxygens_on_Hf": 0.33}, "Y": {"effective_coordination_number": 6.04, "oxygen_bond_angstrom": 2.317, "share_of_its_oxygens_on_Si": 0.23, "share_of_its_oxygens_on_Hf": 0.23}}, "Si_O_Si_bridges": 44, "oxygens_on_one_Si": 7, "O_O_bonds": 0}, "structure_from_the_learned_potentials": {"cell_angstrom": [10.5, 10.5, 30.0], "elements": "O O Si Si O O O O O Si O O O Si Si Si O O Si O Si O O Si O Si O Si O O O O O O O Si Si O Si O Si Si Si O O O Si Si O Si O O O O Si O O Si O O O O O O Si O O O O O Si O Hf O O O O Hf Hf Hf O O O O O Hf O Hf O Hf O O O O Hf Hf O O Hf O O O Hf Hf Hf O O O O Hf O O Hf O O Hf Hf O O O O O O O O Hf O Hf O O O O Hf O O O Hf Hf O Hf O O Hf O O O O O O O W O W Y O O O O O O W W O W W Y O O O O O O O", "tags": "01011100010100111110101100111011011000000010000101000001101110110101001122121222111121212111222212121112122211222112112212211112111212212221121211111111111111111111111111111", "positions_angstrom": [[4.548, 9.423, 6.063], [9.764, 3.444, 9.299], [1.286, 8.733, 8.672], [0.53, 2.273, 9.613], [3.55, 1.557, 13.236], [10.475, 1.203, 10.621], [8.358, 1.677, 8.233], [8.595, 7.397, 7.526], [8.01, 4.345, 7.338], [4.206, 6.272, 10.086], [7.079, 8.586, 5.573], [8.286, 1.49, 12.961], [4.397, 6.359, 8.45], [4.321, 5.8, 6.953], [4.612, 9.159, 10.637], [0.56, 10.339, 11.322], [8.727, 8.452, 9.906], [8.031, 4.423, 11.248], [9.414, 4.731, 10.524], [0.946, 1.65, 8.215], [9.376, 7.332, 8.928], [2.76, 8.645, 7.984], [5.998, 1.389, 9.474], [4.03, 2.751, 12.214], [8.089, 6.135, 5.347], [7.242, 4.876, 5.994], [6.083, 8.728, 10.097], [4.363, 1.407, 9.445], [3.98, 10.341, 9.712], [6.336, 0.711, 5.091], [3.798, 7.772, 10.578], [2.786, 5.518, 10.329], [6.229, 2.314, 7.131], [1.711, 0.181, 12.384], [2.834, 3.91, 12.337], [0.662, 1.818, 6.604], [0.393, 9.435, 5.997], [3.767, 2.085, 8.065], [6.037, 2.273, 5.533], [2.039, 2.406, 6.028], [8.977, 3.139, 7.802], [6.831, 1.205, 8.131], [8.488, 10.435, 12.87], [0.237, 0.528, 5.698], [6.647, 10.227, 7.51], [4.456, 2.57, 5.392], [3.451, 2.866, 6.648], [7.446, 8.426, 10.935], [1.895, 8.942, 5.556], [1.915, 4.426, 11.107], [9.952, 2.892, 6.519], [6.951, 3.549, 5.021], [3.434, 4.455, 6.93], [9.718, 8.455, 5.404], [8.378, 7.651, 5.939], [3.882, 2.25, 10.685], [1.697, 3.217, 10.057], [3.227, 8.516, 6.41], [7.386, 9.631, 11.996], [0.318, 4.871, 11.327], [9.847, 9.785, 12.204], [3.613, 6.975, 6.083], [5.515, 3.086, 12.531], [5.458, 5.598, 10.912], [6.135, 9.835, 6.013], [9.07, 5.87, 9.486], [0.512, 7.299, 8.849], [7.464, 6.992, 11.658], [0.296, 9.447, 7.61], [5.799, 5.492, 6.387], [6.846, 5.488, 11.893], [1.201, 9.454, 10.118], [1.489, 0.182, 23.449], [5.324, 8.936, 22.97], [9.034, 7.053, 21.039], [0.12, 0.185, 24.922], [2.394, 2.51, 15.324], [9.326, 1.931, 24.549], [1.488, 7.182, 23.448], [9.326, 8.93, 24.552], [7.261, 7.196, 17.237], [3.955, 5.33, 15.265], [8.033, 4.252, 16.93], [3.325, 9.828, 17.685], [5.369, 7.185, 24.928], [7.598, 7.318, 19.527], [8.18, 0.181, 24.977], [5.395, 5.227, 20.808], [2.6, 1.932, 23.165], [10.29, 5.475, 20.887], [1.765, 4.951, 16.282], [9.184, 3.826, 20.687], [0.121, 7.184, 24.922], [8.18, 3.682, 24.976], [4.073, 8.93, 24.553], [6.737, 7.182, 23.454], [6.586, 3.664, 21.414], [0.073, 5.437, 22.965], [5.045, 8.866, 17.239], [7.848, 1.932, 23.166], [4.196, 3.43, 20.66], [9.526, 2.188, 18.863], [8.057, 3.455, 18.939], [1.488, 3.682, 23.448], [5.237, 9.144, 20.87], [8.18, 7.181, 24.979], [5.369, 0.184, 24.926], [7.849, 5.433, 23.165], [8.651, 8.919, 19.393], [2.526, 3.838, 19.664], [7.851, 8.931, 23.166], [5.369, 3.684, 24.928], [4.072, 5.431, 24.554], [1.147, 7.188, 21.256], [1.263, 3.698, 21.314], [4.073, 1.93, 24.555], [5.652, 1.924, 20.792], [6.24, 7.231, 21.225], [0.074, 8.936, 22.965], [5.322, 5.436, 22.971], [4.298, 0.485, 20.262], [0.12, 3.683, 24.92], [2.928, 3.682, 24.976], [0.603, 2.541, 13.227], [5.852, 0.797, 14.329], [10.416, 1.974, 20.651], [6.594, 2.218, 19.104], [6.738, 0.181, 23.454], [6.52, 0.14, 21.374], [1.004, 9.1, 19.227], [1.171, 5.355, 19.361], [2.928, 0.181, 24.977], [2.183, 7.203, 19.541], [0.073, 1.936, 22.963], [2.602, 8.932, 23.162], [1.37, 0.186, 21.314], [9.325, 5.432, 24.55], [6.737, 3.682, 23.454], [5.322, 1.937, 22.97], [2.465, 0.013, 19.65], [5.869, 8.553, 19.049], [2.927, 7.181, 24.975], [10.058, 9.086, 20.767], [2.601, 5.432, 23.164], [9.354, 0.385, 21.047], [3.54, 3.621, 17.803], [6.732, 10.027, 16.859], [1.751, 1.928, 19.365], [4.58, 9.612, 12.223], [0.517, 0.416, 14.959], [3.6, 3.671, 16.019], [3.377, 8.632, 20.35], [8.28, 10.473, 16.073], [1.363, 9.409, 16.462], [8.372, 9.744, 14.397], [6.868, 5.082, 13.419], [2.009, 7.711, 14.978], [1.653, 7.344, 17.514], [5.056, 8.866, 15.061], [6.787, 5.306, 19.394], [8.564, 5.988, 16.958], [2.611, 6.517, 16.131], [4.128, 7.108, 17.079], [1.614, 1.354, 13.914], [4.546, 10.206, 13.987], [6.996, 2.932, 14.041], [9.261, 6.059, 18.63], [9.692, 9.851, 16.947], [5.17, 3.021, 15.62], [8.258, 1.696, 15.87], [3.655, 5.813, 19.899], [9.635, 6.466, 15.703], [2.985, 10.383, 14.925]]}, "structure_after_r2SCAN": {"cell_angstrom": [10.5, 10.5, 30.0], "elements": "O O Si Si O O O O O Si O O O Si Si Si O O Si O Si O O Si O Si O Si O O O O O O O Si Si O Si O Si Si Si O O O Si Si O Si O O O O Si O O Si O O O O O O Si O O O O O Si O Hf O O O O Hf Hf Hf O O O O O Hf O Hf O Hf O O O O Hf Hf O O Hf O O O Hf Hf Hf O O O O Hf O O Hf O O Hf Hf O O O O O O O O Hf O Hf O O O O Hf O O O Hf Hf O Hf O O Hf O O O O O O O W O W Y O O O O O O W W O W W Y O O O O O O O", "tags": "01011100010100111110101100111011011000000010000101000001101110110101001122121222111121212111222212121112122211222112112212211112111212212221121211111111111111111111111111111", "positions_angstrom": [[4.548, 9.423, 6.063], [9.755, 3.455, 9.293], [1.286, 8.733, 8.672], [0.547, 2.311, 9.605], [3.618, 1.681, 13.155], [10.524, 1.233, 10.612], [8.358, 1.677, 8.233], [8.595, 7.397, 7.526], [8.01, 4.345, 7.338], [4.191, 6.318, 10.082], [7.079, 8.586, 5.573], [8.313, 1.568, 12.852], [4.397, 6.359, 8.45], [4.321, 5.8, 6.953], [4.633, 9.214, 10.621], [0.622, 10.378, 11.324], [8.746, 8.481, 9.888], [8.008, 4.457, 11.243], [9.393, 4.756, 10.526], [0.946, 1.65, 8.215], [9.376, 7.339, 8.93], [2.76, 8.645, 7.984], [6.01, 1.412, 9.475], [4.082, 2.872, 12.146], [8.089, 6.135, 5.347], [7.242, 4.876, 5.994], [6.107, 8.804, 10.071], [4.376, 1.438, 9.442], [3.978, 10.383, 9.692], [6.336, 0.711, 5.091], [3.822, 7.828, 10.554], [2.748, 5.606, 10.296], [6.229, 2.314, 7.131], [1.8, 0.242, 12.342], [2.87, 4.012, 12.281], [0.662, 1.818, 6.604], [0.393, 9.435, 5.997], [3.767, 2.085, 8.065], [6.037, 2.273, 5.533], [2.039, 2.406, 6.028], [8.977, 3.139, 7.802], [6.831, 1.205, 8.131], [8.536, 10.512, 12.835], [0.237, 0.528, 5.698], [6.647, 10.227, 7.51], [4.456, 2.57, 5.392], [3.451, 2.866, 6.648], [7.462, 8.474, 10.916], [1.895, 8.942, 5.556], [1.904, 4.495, 11.076], [9.952, 2.892, 6.519], [6.951, 3.549, 5.021], [3.434, 4.455, 6.93], [9.718, 8.455, 5.404], [8.378, 7.651, 5.939], [3.895, 2.343, 10.63], [1.696, 3.291, 10.012], [3.227, 8.516, 6.41], [7.444, 9.666, 11.983], [0.304, 4.914, 11.303], [9.906, 9.844, 12.208], [3.613, 6.975, 6.083], [5.571, 3.243, 12.406], [5.433, 5.641, 10.901], [6.135, 9.835, 6.013], [9.058, 5.873, 9.465], [0.512, 7.299, 8.849], [7.447, 7.026, 11.599], [0.296, 9.447, 7.61], [5.799, 5.492, 6.387], [6.818, 5.534, 11.884], [1.214, 9.468, 10.107], [1.511, 0.484, 23.321], [5.346, 9.238, 22.842], [9.077, 7.335, 20.918], [0.142, 0.487, 24.794], [2.392, 2.728, 15.181], [9.348, 2.233, 24.422], [1.51, 7.484, 23.32], [9.348, 9.232, 24.424], [7.177, 7.51, 17.07], [3.999, 5.511, 15.105], [7.98, 4.544, 16.768], [3.424, 9.974, 17.592], [5.391, 7.486, 24.8], [7.645, 7.609, 19.439], [8.202, 0.483, 24.85], [5.43, 5.524, 20.69], [2.623, 2.234, 23.038], [10.334, 5.766, 20.776], [1.807, 5.175, 16.141], [9.22, 4.129, 20.551], [0.143, 7.486, 24.795], [8.202, 3.984, 24.848], [4.095, 9.232, 24.425], [6.759, 7.484, 23.326], [6.624, 3.968, 21.274], [0.095, 5.739, 22.837], [5.159, 9.015, 17.144], [7.871, 2.234, 23.038], [4.236, 3.726, 20.515], [9.559, 2.52, 18.7], [8.08, 3.779, 18.802], [1.51, 3.984, 23.321], [5.265, 9.45, 20.769], [8.202, 7.483, 24.851], [5.391, 0.485, 24.799], [7.871, 5.735, 23.037], [8.722, 9.186, 19.246], [2.564, 4.134, 19.54], [7.873, 9.233, 23.038], [5.391, 3.985, 24.8], [4.095, 5.733, 24.426], [1.178, 7.502, 21.117], [1.3, 3.996, 21.178], [4.096, 2.232, 24.427], [5.7, 2.221, 20.665], [6.283, 7.522, 21.118], [0.096, 9.238, 22.838], [5.345, 5.738, 22.843], [4.349, 0.785, 20.125], [0.142, 3.985, 24.793], [2.95, 3.984, 24.848], [0.649, 2.6, 13.054], [5.92, 0.936, 14.221], [10.444, 2.286, 20.488], [6.646, 2.522, 18.972], [6.76, 0.483, 23.327], [6.556, 0.441, 21.245], [1.071, 9.39, 19.036], [1.206, 5.658, 19.242], [2.95, 0.483, 24.849], [2.246, 7.489, 19.431], [0.095, 2.238, 22.836], [2.624, 9.234, 23.034], [1.41, 0.45, 21.17], [9.347, 5.733, 24.423], [6.759, 3.984, 23.326], [5.344, 2.239, 22.842], [2.522, 0.305, 19.538], [5.921, 8.82, 18.972], [2.95, 7.483, 24.848], [10.125, 9.382, 20.626], [2.623, 5.734, 23.036], [9.412, 0.679, 20.866], [3.578, 3.873, 17.665], [6.763, 10.308, 16.786], [1.793, 2.219, 19.235], [4.616, 9.694, 12.18], [0.588, 0.558, 14.867], [3.628, 3.88, 15.883], [3.405, 8.928, 20.273], [8.329, 10.707, 16.015], [1.415, 9.6, 16.474], [8.426, 9.889, 14.38], [6.884, 5.2, 13.425], [2.099, 7.936, 14.86], [1.726, 7.555, 17.389], [5.148, 9.0, 14.966], [6.811, 5.62, 19.255], [8.484, 6.289, 16.812], [2.68, 6.729, 16.009], [4.209, 7.262, 16.954], [1.685, 1.489, 13.837], [4.603, 10.34, 13.934], [7.04, 3.038, 13.972], [9.249, 6.344, 18.451], [9.748, 10.14, 16.9], [5.169, 3.166, 15.481], [8.325, 1.924, 15.728], [3.698, 6.099, 19.761], [9.572, 6.767, 15.572], [3.078, 10.579, 14.9]]}, "run_times": ["melt and quench of 2 cells with the learned potential PET-MAD, 64 runs (173 atoms): 2,105 to 6,368 s each on 4 vCPUs (AMD EPYC, Intel Xeon).", "r²SCAN relaxation, 128 runs (173 atoms): 142 to 796 s each on 16 vCPUs (AMD EPYC, Intel Xeon).", "HSE06 single point, 4 runs (173 atoms): 520 to 941 s each on 16 vCPUs (AMD EPYC, Intel Xeon)."]}